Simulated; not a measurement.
{"material": "amorphous Fe₇₉W₁₃Ta₈", "nominal_atomic_percent": {"Fe": 79.0, "Ta": 8.0, "W": 13.0}, "how_its_cells_were_made": "The learned potential PET-OMat-S 1.0 cooled 4 melts of about 100 atoms (starting temperature 1900 to 2000 K) at 15 to 45 K/ps, with its pressure corrected to DFT's, to 45% of their starting temperature, and then to 300 K in a few ps. VASP, in r²SCAN at one k-point, with collinear spin from a ferromagnetic start, then relaxed each glass's atoms and volume at 0 K. So fast a quench leaves more disorder than a real glass has, and the composition may really crystallise or unmix.", "cell": "Number 1 of 4. One cell's values scatter about the glass's.", "atoms_in_the_cell": {"Fe": 79, "Ta": 8, "W": 13}, "structure": {"method": "A learned potential's quench, relaxed in r²SCAN by VASP.", "cubic_cell_side_angstrom": 10.88, "positions_angstrom": {"Fe": [[2.3, 3.83, 6.07], [6.98, 2.64, 7.85], [1.25, 0.03, 10.68], [9.41, 1.58, 7.59], [5.46, 6.93, 6.55], [0.86, 5.93, 6.12], [9.18, 4.62, 10.67], [0.24, 9.13, 9.18], [8.4, 3.3, 5.73], [8.37, 7.11, 3.92], [6.1, 9.46, 7.12], [2.27, 2.68, 10.47], [5.5, 6.08, 0.32], [8.87, 2.3, 3.02], [7.22, 5.21, 1.74], [10.28, 7.05, 10.24], [9.56, 6.37, 1.61], [4.47, 5.87, 8.69], [5.29, 10.87, 5.26], [5.62, 8.56, 0.68], [8.63, 4.64, 3.62], [3.47, 9.74, 0.69], [4.55, 3.29, 9.36], [7.53, 0.18, 8.51], [6.15, 7.15, 2.59], [10.71, 6.01, 3.84], [3.65, 7.3, 1.81], [3.91, 7.71, 10.22], [3.81, 1.87, 5.74], [0.27, 10.06, 4.55], [0.1, 3.27, 6.89], [7.46, 0.55, 6.19], [7.1, 0.59, 3.57], [1.03, 0.48, 8.35], [3.16, 6.31, 6.31], [8.86, 3.91, 8.13], [2.61, 9.54, 9.29], [7.36, 9.8, 10.53], [10.29, 7.48, 7.63], [6.51, 3.23, 3.19], [2.76, 2.22, 8.0], [0.67, 1.44, 3.24], [2.62, 2.63, 3.88], [7.84, 7.2, 0.19], [9.73, 0.19, 9.61], [9.28, 5.57, 6.11], [8.57, 2.28, 9.87], [2.37, 4.5, 8.44], [4.34, 6.83, 4.19], [3.97, 8.75, 5.55], [1.22, 10.18, 2.16], [7.89, 7.64, 6.58], [2.72, 10.74, 4.39], [0.71, 4.65, 10.83], [4.76, 1.5, 3.41], [10.23, 4.06, 1.99], [0.14, 2.68, 9.27], [4.6, 5.07, 2.48], [8.18, 0.69, 0.97], [8.49, 6.23, 8.74], [6.36, 8.52, 4.73], [1.86, 3.6, 1.89], [5.15, 9.96, 9.43], [8.57, 9.57, 4.71], [10.27, 7.88, 5.34], [3.76, 0.91, 9.99], [5.65, 0.26, 1.17], [5.24, 1.23, 7.71], [9.85, 9.53, 0.53], [3.99, 8.22, 7.87], [1.3, 6.07, 1.93], [8.71, 8.7, 8.98], [7.61, 2.95, 1.08], [9.64, 10.86, 2.74], [6.15, 2.45, 5.46], [6.93, 5.23, 7.36], [6.24, 1.57, 10.11], [2.3, 5.22, 3.95], [4.4, 4.05, 4.59]], "Ta": [[4.82, 2.96, 1.01], [1.44, 8.13, 0.5], [3.1, 5.28, 0.04], [7.65, 9.22, 2.21], [6.54, 5.48, 4.76], [10.69, 1.82, 0.86], [1.93, 7.95, 3.98], [4.58, 9.53, 3.01]], "W": [[3.42, 10.65, 7.18], [0.13, 3.6, 4.46], [1.87, 7.03, 8.74], [1.47, 8.96, 6.68], [4.73, 4.0, 7.03], [1.27, 1.21, 5.92], [9.63, 1.18, 5.06], [2.85, 1.11, 1.69], [10.34, 8.39, 2.82], [6.34, 7.55, 9.04], [9.8, 10.0, 6.97], [6.73, 4.43, 9.85], [10.82, 5.23, 8.51]]}}, "density": {"method": "The volume that VASP's r²SCAN gave after the learned potential's quench.", "known_error": "Against 31 measured amorphous metals it was 3% high on average, and its root-mean-square error in a change was 9%.", "g_per_cm3": 10.6}}